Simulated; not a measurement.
{"formula": "DyMn2O5", "space_group": "Pbam", "property": "magnetic ground state among collinear orders", "method": {"name": "r²SCAN+U (U = 1.7 eV on Mn)", "program": "our DFT code", "known_error": "On oxides and halides with a U in our tests, it told rightly whether a magnet has a net moment or is an antiferromagnet in 158 of 184, missed measured ordered moments by 0.3 μB on average, and gave an order to 10 of 11 that really have none. Its competing phases and elements may have used one too. Put on one zero, their energies agreed within 0.13 meV per atom in nine of ten, but about one magnetic run in fifty ended in another state."}, "notes": ["The moments are spins alone, and a site's is that within a sphere whose radius is about 0.4 of its atom's shortest bond.", "A label such as Mn1 counts that element's sites, in the structure's order.", "Dy is calculated as trivalent, with its 4f electrons held in the core, so their moment and levels are left out. Its PAW file is pslibrary's, regenerated with an added f projector that was set by agreement with VASP.", "In our tests on oxides, the gap in r²SCAN with a U missed measured ones by 0.5 eV on average, and was about as often too wide as too narrow."], "caution": "Some of these results are doubtful; see the notes after them.", "values": {"magnetic_order_without_4f_moments": "antiferromagnetic", "kind_of_order_is_decided_in_this_method": true, "net_moment_without_4f_moments_μB_per_formula_unit": 0.0, "site_moments_without_4f_moments_μB": {"Mn1": [2.61, -2.61], "Mn2": [3.27, -3.27], "O3": [0.04, -0.04]}, "list_of_orders": [{"order": "the ground state's order (spins opposed in none of the Mn1–Mn1 pairs at 2.80 Å, all of the Mn2–Mn2 pairs at 2.86 Å, none of the Mn1–Mn2 pairs at 3.33 Å, half at 3.54 Å and half of the Mn1–Mn1 pairs at 5.58 Å)", "energy_meV_per_magnetic_atom": -5.5}, {"order": "parallel spins", "energy_meV_per_magnetic_atom": 0}, {"order": "spins opposed in none of the Mn1–Mn1 pairs at 2.80 Å, all of the Mn2–Mn2 pairs at 2.86 Å, half of the Mn1–Mn2 pairs at 3.33 Å, half at 3.54 Å and all of the Mn1–Mn1 pairs at 5.58 Å", "energy_meV_per_magnetic_atom": 0.0}, {"order": "spins opposed in all of the Mn1–Mn1 pairs at 2.80 Å, all of the Mn2–Mn2 pairs at 2.86 Å, half of the Mn1–Mn2 pairs at 3.33 Å, half at 3.54 Å and none of the Mn1–Mn1 pairs at 5.58 Å", "energy_meV_per_magnetic_atom": 1.2}]}, "structure": {"cell": {"a": 7.243, "b": 8.485, "c": 5.684}, "sites": [["Dy", "4g", 0.1369, 0.3287, 0], ["Mn", "4e", 0, 0, 0.2546], ["Mn", "4h", 0.0869, 0.6509, 0.5], ["O", "4f", 0, 0.5, 0.271], ["O", "4g", 0.163, 0.056, 0], ["O", "4h", 0.1513, 0.0676, 0.5], ["O", "8i", 0.1055, 0.7939, 0.2423]], "relaxed_in": "r²SCAN+U (U = 1.7 eV on Mn)", "starting_structure": "a calculated one from the Materials Project"}, "ground_state": {"method": "r²SCAN+U", "program": "our DFT code", "energy_above_hull_meV_per_atom": 0}, "notes_on_the_results": {"notes": ["By their coarse meshes of k-points, the list's energies can be several meV off.", "Spins are parallel out to 2.79 Å, and opposed in all of the Mn2–Mn2 pairs at 2.85 Å and in none of the Mn1–Mn1 pairs at 2.89 Å.", "This is the lowest state found from 45 collinear starts. The list's distances and energies, per Mn, are from rougher runs with fewer k-points, on the structure relaxed from parallel spins. With the two compared states relaxed and with the full k-points, this state lies 6.8 meV per Mn below parallel spins. The list leaves out further states, from +0.3 up.", "The electrons with a U may settle in several states, and this is the lowest that a search found in this cell."]}}